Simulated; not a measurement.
{"formula": "LaCuO2", "space_group": "R-3m", "property": "the optical frequencies, with the atoms that move in each", "method": {"name": "lattice dynamics at Γ, starting from the crystal as relaxed in RPBE", "program": "our DFT code", "run_in": "RPBE", "as_run": ["Our DFT code calculated the vibrations at Γ by perturbation theory in RPBE, for the relaxed crystal."], "in_general": "The harmonic frequencies at the zone centre of the primitive cell are calculated in the ground state's own method and magnetic order, for a metal or an insulator. They leave out the longitudinal shift, anharmonicity and the rest of the zone, so they can't show that a crystal is stable. Against 15 or more crystals' measurements, r²SCAN's and HSE06's highest frequency was typically 2 or 3% off, more if soft. Our DFT code gives the force constants, or VASP the forces on displaced atoms, from which our own scripts take them. The scripts impose the crystal's symmetry and the acoustic sum rule, and find the modes."}, "notes": ["Our DFT code calculated the vibrations at Γ by perturbation theory in RPBE, for the relaxed crystal."], "structure": {"cell": {"a": 3.896, "c": 17.239}, "sites": [["La", "3a", 0, 0, 0], ["Cu", "3b", 0, 0, 0.5], ["O", "6c", 0, 0, 0.3935]], "relaxed_in": "RPBE", "starting_structure": "a measured one from the Crystallography Open Database"}, "values": {"lowest_optical_vibration_at_Γ_in_cm⁻¹": 105, "highest_vibration_at_Γ_without_the_longitudinal_shift_in_cm⁻¹": 599}, "notes_on_the_results": {"notes": ["Optical vibrations at Γ in cm⁻¹, each with the element that has the largest share of its kinetic energy: 105 (×2, 65% Cu), 186 (43% Cu), 252 (×2, 86% O), 274 (×2, 100% O), 559 (70% O), 599 (100% O). In a polar crystal these are the transverse frequencies.", "Each element's frequency in cm⁻¹, if one of its atoms moved in every primitive cell, all in step, with the other atoms held, as a root mean square over sites and directions: La 100, Cu 211 and O 375. That leaves out the forces between an atom and its own copies, the nearest 3.9 Å away, so an atom that moved alone could be far faster. The root mean square of all the frequencies at Γ, with the three acoustic ones as zero, is 289 cm⁻¹."]}, "run_times": {"this_calculation": ["Our DFT code, RPBE DFPT Γ-point phonons with their ground state (4 atoms, 196 k-points): 30 s on 4 vCPUs (Intel Xeon)."]}}